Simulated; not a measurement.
{"series": "A metal's adatom takes a ligand from the terrace and desorbs (the element that it takes: F; the atoms of that element that it already has: 4; its other ligands, which are O atoms: 0; the atoms of that element on the cell's terrace: 4)", "what_changes": "the metal and its face", "about": "These values are gathered from the members' own records, and the series may have further members that aren't given here. A pair of members is compared in the methods that have both. The methods disagree on it if two put it in opposite orders, each by more than any stated margin, and it's otherwise too close to tell if one is within that margin. Signs are counted likewise. A percentage is null where the mean size is within the margin. Agreement between methods doesn't show that they're right.", "quantities": [{"quantity": "the barrier to the ligand's uptake, from the lowest earlier minimum, in eV"}, {"quantity": "the reaction energy of the ligand's uptake, to the lowest adsorbed product found, in eV"}, {"quantity": "the desorption energy of the lowest adsorbed product found, in eV"}, {"quantity": "the reaction energy, to the product in the gas, in eV", "methods_and_checks": [{"for": ["Ir on Ir(111)", "Mo on Mo(110)", "Nb on Nb(110)", "Pt on Pt(111)", "Re on Re(0001)", "Ru on Ru(0001)", "Ru on RuAl(110)", "Ta on Ta(110)", "W on W(110)"], "about": "Plane-wave PAW DFT on slabs in the DFT code, with no zero-point terms. A learned potential proposed the structures, r²SCAN+rVV10 converged them, and any other method is a single point on those. This sort of step hasn't been checked against measurements. In a related check of 14 measured bonds of H, O, Cl and I atoms to metals, r²SCAN+rVV10 overbound by a mean 12% (28% in the four with a halogen), where RPBE erred by 5%. RPBE has no dispersion term, so can put a state that dispersion binds, as it does a large adsorbed molecule, far too high. The methods' agreement is therefore also counted without it."}, {"for": ["Ru on Ru(10-10)"], "about": "Plane-wave PAW DFT on slabs in the DFT code, with no zero-point terms. A learned potential proposed the structures, r²SCAN+rVV10 converged them, and any other method is a single point on those. This sort of step hasn't been checked against measurements. In a related check of 14 measured bonds of H, O, Cl and I atoms to metals, r²SCAN+rVV10 overbound by a mean 12% (28% in the four with a halogen), where RPBE erred by 5%. The methods' agreement is therefore also counted without them."}], "agreement": {"margin": 0.03, "all methods but RPBE": {"on_each_pair's_order": {"agree": 42, "disagree": 1, "too_close_to_tell": 2}}, "all methods": {"on_each_pair's_order": {"agree": 38, "disagree": 4, "too_close_to_tell": 3}}, "rev-vdW-DF2 against r²SCAN+rVV10": {"on_each_pair's_order": {"agree": 42, "disagree": 1, "too_close_to_tell": 2}, "mean_difference": -0.623, "mean_absolute_difference_as_percent_of_the_mean_size": 12.5}, "RPBE against r²SCAN+rVV10": {"on_each_pair's_order": {"agree": 38, "disagree": 2, "too_close_to_tell": 5}, "mean_difference": -2.24, "mean_absolute_difference_as_percent_of_the_mean_size": 44.8}}}]}